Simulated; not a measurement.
{"material": "amorphous SiO₂/largely crystalline HfO₂ with an oxide layer of 75% Sr and 25% Mg", "family": "dipole layers between amorphous silica and largely crystalline hafnia", "design": {"dopant": "Mg", "codopant": "Sr", "share": 75}, "added_cations_1e14_per_cm2": {"Mg": 1.81, "Sr": 5.44}, "method": "Learned potentials made this structure. NEP89 quenched the two films, and PET-MAD relaxed them, and then, with every mass set to 25 u, melted the middle of the stack at 5000 K, held it at 3200 K for 4.5 ps, cooled it to 1400 K in 9 ps and then to 100 K, and relaxed it. r²SCAN at 500 eV (PAW, Γ point, dipole correction) then relaxed it for up to 12 steps, towards 0.12 eV/Å. Atoms tagged 0 stayed where the potentials put them, and those tagged 2 moved as one body. The undoped stacks' and crystalline oxides' values were calculated beforehand in the DFT code, with the same PAW files. A threshold shift is the vacuum step of a blank, which is the same stack with a layer of HfO₂, less this stack's.", "check_against_measurements": "This method missed its check: for six elements, differences between mean shifts were 0.32 V off, where 0.25 was allowed and predicting no change gives 0.44. That supports a large change's direction, and not its size. The other quantities are unchecked. Measured with Sr alone, in other stacks: the most negative of five caps of unknown dose (Kirsch et al., Applied Physics Letters, 2008), whose shifts were 0.25 to 0.6 V in size (Sivasubramani et al., VLSI Symposium 2007).", "limits": "There is no silicon channel, gate metal or fixed charge, and the layer was put at the interface by hand. The potentials have no explicit long-range electrostatics. PET-MAD's energies favour large dipoles more than r²SCAN's do, so it probably exaggerates differences between layers. The slab's free faces can set its gap. The melt's height is fixed by an assumed volume for each oxide, which the added thickness mostly repeats.", "note": "This is one small glass. Its step scatters from glass to glass by 0.6 to 1.2 V, depending on the layer, so only the mean of many is a prediction. A state's shares are as the DFT code divides it among the atoms, and another division would give other shares.", "zero_of_the_shifts": "The blank only adds HfO₂ to HfO₂, which should shift nothing, yet its vacuum step lies 0.26 ± 0.05 V from that of the stack with no layer, for an unknown cause. So the zero of these shifts is unsure by about that much, and those from the blank were mostly more negative than the measured ones.", "threshold_shift_of_all_cells_V": {"mean": -1.016, "standard_error": 0.078, "cells": 127, "mean_from_the_stack_with_no_layer": -0.744}, "r2SCAN": {"vacuum_step_hafnia_less_silica_eV": -0.517, "slab_gap_eV": 3.426, "highest_filled_state_shares": {"O": 0.94, "Si": 0.0, "Hf": 0.02, "Sr": 0.02, "Mg": 0.01}, "lowest_empty_state_shares": {"O": 0.58, "Si": 0.38, "Hf": 0.0, "Sr": 0.04, "Mg": 0.0}, "threshold_shift_V": -0.654, "largest_force_left_eV_per_angstrom": 0.066, "dopants": {"Mg": {"effective_coordination_number": 4.21, "oxygen_bond_angstrom": 2.03, "share_of_its_oxygens_on_Si": 0.67, "share_of_its_oxygens_on_Hf": 0.44}, "Sr": {"effective_coordination_number": 5.04, "oxygen_bond_angstrom": 2.54, "share_of_its_oxygens_on_Si": 0.68, "share_of_its_oxygens_on_Hf": 0.48}}, "Si_O_Si_bridges": 40, "oxygens_on_one_Si": 15, "O_O_bonds": 0}, "structure_from_the_learned_potentials": {"cell_angstrom": [10.5, 10.5, 29.0], "elements": "O O O O O Si Si O O O O O O O Si O O Si O O O Si Si Si Si O O Si O O O Si O Si O O O O O O O Si O O O Si O Si O O Si Si O O Si O Si O O Si Si O O O Si O Si O O Si O Si Hf Hf Hf Hf Hf O O O O Hf O O Hf O Hf Hf Hf O O O O Hf O Hf O O O O O O O O O O O O O O O Hf Hf O Hf O Hf O O O Hf O Hf O O O O Hf O Hf O Hf Hf Hf O O O O O O O O O Hf O Sr Sr O O Sr O Sr Mg O Mg Sr O O Sr O", "tags": "1110111100111110000111101000101100000110110110000100000100101100011000012121212121222121221112221112222122112112122122121111221111112122122122111111111111111111", "positions_angstrom": [[4.152, 7.827, 14.922], [2.759, 9.663, 10.838], [2.133, 4.371, 10.048], [6.349, 4.383, 5.817], [6.759, 9.004, 9.262], [0.203, 5.996, 13.156], [2.738, 5.062, 11.391], [1.497, 5.656, 12.179], [3.03, 7.819, 6.17], [0.044, 4.913, 8.548], [0.177, 2.457, 13.656], [5.972, 7.098, 11.968], [8.108, 0.648, 9.772], [5.797, 4.516, 11.379], [2.797, 8.46, 15.52], [4.617, 9.996, 6.338], [5.6, 1.878, 5.824], [1.66, 4.864, 8.604], [2.139, 3.711, 7.572], [9.23, 5.474, 12.798], [7.346, 9.658, 11.805], [8.113, 2.125, 10.418], [2.473, 9.267, 9.375], [7.954, 4.515, 6.082], [5.546, 6.068, 10.852], [3.749, 8.804, 8.519], [10.024, 2.492, 7.503], [2.183, 3.877, 5.951], [6.929, 2.888, 9.61], [4.959, 3.397, 7.897], [8.48, 0.875, 14.455], [0.335, 8.921, 13.843], [3.728, 3.622, 5.521], [8.817, 10.15, 6.218], [9.662, 0.844, 5.486], [1.021, 2.878, 5.356], [1.15, 9.013, 8.516], [8.021, 2.048, 11.985], [6.237, 6.448, 9.392], [2.187, 6.271, 8.009], [1.92, 8.827, 14.189], [4.902, 3.184, 11.79], [5.723, 0.973, 8.296], [9.189, 8.719, 10.0], [0.296, 0.274, 9.841], [6.803, 7.678, 8.369], [1.872, 5.429, 5.542], [10.202, 9.527, 9.0], [5.679, 7.827, 7.2], [3.412, 3.811, 12.197], [5.149, 3.364, 6.269], [10.038, 2.383, 5.875], [9.385, 9.998, 7.719], [8.171, 4.303, 7.697], [5.798, 0.552, 6.714], [4.57, 2.347, 10.38], [9.48, 3.697, 8.445], [8.848, 3.365, 5.336], [0.141, 0.671, 15.713], [4.233, 8.568, 7.004], [7.834, 9.65, 10.298], [9.39, 3.051, 9.936], [7.244, 10.468, 6.334], [8.555, 5.945, 5.565], [9.135, 7.288, 6.284], [0.588, 5.575, 14.653], [5.518, 2.396, 9.046], [8.223, 7.359, 7.643], [0.26, 7.228, 6.462], [1.817, 6.752, 6.498], [8.934, 8.699, 5.483], [10.1, 1.072, 14.251], [1.044, 1.382, 23.228], [5.356, 4.892, 19.548], [3.638, 3.132, 22.143], [10.328, 8.535, 19.45], [8.887, 6.632, 22.12], [3.819, 10.118, 20.018], [2.522, 4.881, 21.848], [1.79, 8.233, 19.039], [7.767, 4.883, 21.836], [2.857, 6.689, 18.22], [5.009, 3.136, 23.617], [7.451, 10.126, 23.653], [6.303, 1.38, 23.24], [6.559, 3.05, 16.0], [3.639, 6.634, 22.141], [7.999, 3.158, 17.28], [8.885, 10.132, 22.119], [2.196, 3.13, 23.664], [4.384, 8.318, 17.935], [2.322, 3.156, 16.29], [3.898, 6.633, 20.037], [6.304, 4.882, 23.237], [10.254, 3.132, 23.595], [1.048, 4.879, 23.23], [8.767, 4.884, 18.102], [9.288, 3.664, 15.875], [9.471, 8.657, 17.674], [5.049, 1.388, 21.658], [5.049, 8.382, 21.656], [7.452, 6.632, 23.651], [2.194, 6.632, 23.657], [6.98, 10.09, 16.624], [7.768, 8.381, 21.832], [10.296, 1.385, 21.638], [5.718, 9.951, 14.127], [6.326, 3.106, 18.986], [10.296, 8.386, 21.64], [3.896, 3.188, 20.025], [0.906, 2.927, 19.108], [6.305, 8.379, 23.235], [2.634, 3.365, 18.181], [7.452, 3.133, 23.653], [1.048, 8.383, 23.228], [1.418, 5.297, 18.475], [3.637, 10.135, 22.14], [5.008, 10.135, 23.612], [2.073, 7.422, 16.5], [2.193, 10.132, 23.661], [2.801, 10.002, 18.283], [3.149, 9.899, 16.245], [5.249, 1.411, 19.545], [7.172, 7.428, 15.313], [10.255, 6.633, 23.594], [5.008, 6.634, 23.616], [9.044, 3.106, 20.05], [5.498, 8.366, 19.611], [0.993, 0.127, 18.77], [8.952, 10.19, 16.456], [3.847, 6.156, 10.89], [10.164, 4.765, 19.466], [8.885, 3.133, 22.12], [10.074, 1.392, 19.467], [2.52, 1.384, 21.845], [10.296, 4.88, 21.642], [9.598, 6.7, 19.945], [2.523, 8.386, 21.847], [5.046, 4.887, 21.657], [9.209, 10.117, 20.069], [10.252, 10.138, 23.594], [7.767, 1.381, 21.842], [3.8, 1.428, 18.063], [5.856, 8.749, 15.703], [8.894, 1.363, 17.795], [7.953, 3.603, 13.844], [7.993, 7.64, 13.034], [6.408, 6.597, 19.373], [5.457, 2.291, 12.99], [4.564, 1.797, 15.489], [0.078, 7.656, 12.85], [1.085, 1.648, 11.4], [6.993, 0.64, 13.09], [9.704, 8.742, 14.979], [0.674, 3.652, 15.248], [9.36, 6.517, 16.304], [4.051, 4.953, 17.994], [6.292, 10.212, 19.44], [4.257, 8.668, 12.575], [0.134, 10.399, 13.139]]}, "structure_after_r2SCAN": {"cell_angstrom": [10.5, 10.5, 29.0], "elements": "O O O O O Si Si O O O O O O O Si O O Si O O O Si Si Si Si O O Si O O O Si O Si O O O O O O O Si O O O Si O Si O O Si Si O O Si O Si O O Si Si O O O Si O Si O O Si O Si Hf Hf Hf Hf Hf O O O O Hf O O Hf O Hf Hf Hf O O O O Hf O Hf O O O O O O O O O O O O O O O Hf Hf O Hf O Hf O O O Hf O Hf O O O O Hf O Hf O Hf Hf Hf O O O O O O O O O Hf O Sr Sr O O Sr O Sr Mg O Mg Sr O O Sr O", "tags": "1110111100111110000111101000101100000110110110000100000100101100011000012121212121222121221112221112222122112112122122121111221111112122122122111111111111111111", "positions_angstrom": [[4.451, 8.226, 14.86], [2.835, 9.737, 10.816], [2.176, 4.395, 10.043], [6.349, 4.383, 5.817], [6.751, 9.03, 9.236], [0.474, 6.324, 13.085], [2.86, 5.175, 11.314], [1.67, 5.924, 12.028], [3.03, 7.819, 6.17], [0.044, 4.913, 8.548], [0.441, 2.802, 13.497], [6.119, 7.174, 11.93], [8.123, 0.697, 9.744], [5.926, 4.579, 11.368], [3.109, 8.908, 15.429], [4.617, 9.996, 6.338], [5.6, 1.878, 5.824], [1.66, 4.864, 8.604], [2.139, 3.711, 7.572], [9.492, 5.789, 12.786], [7.286, 9.798, 11.768], [8.145, 2.167, 10.402], [2.48, 9.277, 9.386], [7.954, 4.515, 6.082], [5.664, 6.124, 10.842], [3.749, 8.804, 8.519], [10.024, 2.492, 7.503], [2.183, 3.877, 5.951], [6.964, 2.911, 9.575], [4.959, 3.397, 7.897], [8.805, 1.217, 14.409], [0.618, 9.263, 13.743], [3.728, 3.622, 5.521], [8.817, 10.15, 6.218], [9.662, 0.844, 5.486], [1.021, 2.878, 5.356], [1.15, 9.013, 8.516], [8.12, 2.174, 11.966], [6.339, 6.447, 9.372], [2.187, 6.271, 8.009], [2.204, 9.219, 14.102], [4.993, 3.288, 11.787], [5.723, 0.973, 8.296], [9.165, 8.763, 10.02], [0.31, 0.285, 9.819], [6.803, 7.678, 8.369], [1.872, 5.429, 5.542], [10.202, 9.527, 9.0], [5.679, 7.827, 7.2], [3.517, 3.953, 12.174], [5.149, 3.364, 6.269], [10.038, 2.383, 5.875], [9.385, 9.998, 7.719], [8.171, 4.303, 7.697], [5.798, 0.552, 6.714], [4.628, 2.405, 10.399], [9.48, 3.697, 8.445], [8.848, 3.365, 5.336], [0.534, 1.074, 15.582], [4.233, 8.568, 7.004], [7.809, 9.71, 10.267], [9.438, 3.064, 9.929], [7.244, 10.468, 6.334], [8.555, 5.945, 5.565], [9.135, 7.288, 6.284], [0.956, 5.946, 14.559], [5.542, 2.408, 9.044], [8.223, 7.359, 7.643], [0.26, 7.228, 6.462], [1.817, 6.752, 6.498], [8.934, 8.699, 5.483], [10.414, 1.423, 14.145], [1.602, 1.909, 23.128], [5.85, 5.442, 19.438], [4.196, 3.659, 22.044], [10.858, 9.049, 19.364], [9.444, 7.159, 22.02], [4.337, 10.615, 19.903], [3.08, 5.408, 21.748], [2.33, 8.743, 18.982], [8.325, 5.41, 21.736], [3.335, 7.184, 18.124], [5.567, 3.663, 23.517], [8.009, 10.653, 23.554], [6.861, 1.907, 23.14], [6.976, 3.368, 15.943], [4.197, 7.161, 22.041], [8.426, 3.592, 17.204], [9.442, 10.659, 22.019], [2.753, 3.656, 23.565], [4.902, 8.805, 17.76], [2.74, 3.606, 16.207], [4.416, 7.159, 19.922], [6.862, 5.409, 23.137], [10.811, 3.658, 23.495], [1.606, 5.406, 23.13], [9.263, 5.334, 17.997], [9.677, 4.049, 15.763], [10.011, 9.108, 17.589], [5.606, 1.915, 21.558], [5.607, 8.909, 21.557], [8.01, 7.159, 23.551], [2.752, 7.159, 23.557], [7.431, 10.299, 16.612], [8.326, 8.908, 21.733], [10.854, 1.912, 21.539], [6.033, 10.248, 14.205], [6.811, 3.639, 18.898], [10.854, 8.913, 21.54], [4.397, 3.716, 19.916], [1.392, 3.421, 18.989], [6.863, 8.906, 23.135], [3.113, 3.882, 18.079], [8.01, 3.66, 23.553], [1.605, 8.91, 23.128], [1.928, 5.787, 18.398], [4.195, 10.662, 22.04], [5.566, 10.662, 23.512], [2.411, 7.903, 16.463], [2.751, 10.66, 23.561], [3.258, 10.51, 18.188], [3.46, 10.355, 16.141], [5.734, 1.938, 19.444], [7.466, 7.664, 15.271], [10.812, 7.16, 23.495], [5.566, 7.16, 23.517], [9.553, 3.611, 19.955], [5.988, 8.917, 19.495], [1.467, 0.619, 18.672], [9.36, 10.601, 16.416], [3.993, 6.189, 10.743], [10.657, 5.268, 19.36], [9.443, 3.66, 22.02], [10.552, 1.9, 19.365], [3.078, 1.911, 21.745], [10.854, 5.407, 21.542], [10.124, 7.209, 19.842], [3.081, 8.913, 21.747], [5.604, 5.414, 21.558], [9.722, 10.622, 19.97], [10.81, 10.665, 23.494], [8.325, 1.908, 21.742], [4.266, 1.924, 17.965], [6.2, 9.012, 15.751], [9.329, 1.81, 17.71], [8.299, 3.863, 13.785], [8.191, 7.842, 12.986], [6.9, 7.145, 19.237], [5.554, 2.4, 12.976], [4.884, 2.158, 15.434], [0.345, 7.98, 12.775], [1.17, 1.84, 11.214], [7.235, 0.846, 13.133], [10.001, 9.122, 14.896], [1.057, 4.006, 15.141], [9.769, 6.95, 16.23], [4.544, 5.474, 17.879], [6.787, 10.755, 19.331], [4.667, 9.034, 12.513], [0.388, 10.73, 13.025]]}, "run_times": ["melt and quench of 2 cells with the learned potential PET-MAD, 64 runs (160 atoms): 2,063 to 6,401 s each on 4 vCPUs (AMD EPYC, Intel Xeon).", "r²SCAN relaxation, 127 runs (160 atoms): 87 to 799 s each on 16 vCPUs (AMD EPYC, Intel Xeon).", "HSE06 single point, 4 runs (160 atoms): 402 to 529 s each on 16 vCPUs (AMD EPYC)."]}